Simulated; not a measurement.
{"formula": "AgHg2InS4", "space_group": "Cm", "property": "Seebeck coefficient against doping and temperature", "of": {"carriers": "electrons"}, "method": {"name": "Boltzmann equation at a constant relaxation time, on r²SCAN's bands with spin–orbit coupling and without rVV10", "program": "The DFT code and BoltzTraP2 26.3.1", "known_error": "In our tests on six undoped semimetals at 300 K, it had the wrong sign in four, and missed the measured coefficients by 9 to 177 μV/K. In later tests with the DFT code on ScAs and WSi₂, whose bands overlap by over 1 eV, it had the right signs, and missed their small coefficients by up to 7 μV/K. In our tests on 18 doped crystals with gaps under 1 eV in r²SCAN, it missed 76 measured coefficients by 24 μV/K in the median, and nine in ten by under 100."}, "notes": ["BoltzTraP2 interpolated the bands from 426 k-points that symmetry leaves distinct, and misses further points near the edges by about 2 meV.", "The undoped values hang on the gap, and the coefficient above all on the assumption that electrons and holes have the same relaxation time.", "Each mass is that of one parabolic band with as many electrons and the same conductivity or Seebeck coefficient. Those are of the electrons alone, and count the undoped crystal's own among them.", "The values without an axis are for grains of all orientations side by side. In so low a symmetry the axes are the conductivity's principal ones, which are found anew at each doping and temperature.", "While one sign of carrier conducts, the coefficient depends on how the relaxation time changes with energy, and not on its length. The second set of values has scattering in proportion to the density of states, which in doped crystals missed measurements by more, nearly always falling short, and sometimes had the wrong sign.", "Doping only moves the Fermi level in the static crystal's bands, which is crude at 10²¹ per cm³. Phonon drag and polarons are left out, and whether the crystal can be so doped or so heated isn't calculated.", "The remaining notes are on the crystal's structure and ground state.", "r²SCAN+rVV10 puts Cu's and Ag's filled d levels too high, so such a compound's gap is typically 0.6 to 1.1 eV too narrow, and can close."], "caution": "Some of these results are doubtful; see the notes after them.", "values": {"net_doping_per_cm3": [1e+18, 1e+19, 1e+20, 1e+21], "seebeck_coefficient_microvolt_per_K": {"300 K": [-120, -58, null, null], "600 K": [-85, -99, null, null], "900 K": [-78, -94, null, null]}, "seebeck_coefficient_with_scattering_by_density_of_states_microvolt_per_K": {"300 K": [-77, -14, null, null], "600 K": [-67, -37, null, null], "900 K": [-59, -47, null, null]}, "seebeck_coefficient_by_axis_microvolt_per_K": {"best conducting": {"300 K": [-92, -52, null, null], "600 K": [-20, -79, null, null], "900 K": [-4, -45, null, null]}, "second": {"300 K": [-145, -61, null, null], "600 K": [-142, -112, null, null], "900 K": [-136, -128, null, null]}, "third": {"300 K": [-144, -63, null, null], "600 K": [-132, -112, null, null], "900 K": [-128, -125, null, null]}}, "conductivity_over_relaxation_time_1e18_per_ohm_m_s": {"300 K": [0.44, 2.3, null, null], "600 K": [1.3, 2.3, null, null], "900 K": [2.7, 3.3, null, null]}, "conductivity_over_relaxation_time_by_axis_1e18_per_ohm_m_s": {"best conducting": {"300 K": [0.61, 2.6, null, null], "600 K": [1.8, 2.7, null, null], "900 K": [3.5, 3.9, null, null]}, "second": {"300 K": [0.39, 2.2, null, null], "600 K": [1.2, 2.2, null, null], "900 K": [2.5, 3.1, null, null]}, "third": {"300 K": [0.33, 1.9, null, null], "600 K": [1.1, 2.0, null, null], "900 K": [2.2, 2.8, null, null]}}, "undoped_seebeck_coefficient_microvolt_per_K": {"300 K": -97, "600 K": -79, "900 K": -75}, "undoped_seebeck_coefficient_with_scattering_by_density_of_states_microvolt_per_K": {"300 K": -112, "600 K": -71, "900 K": -60}, "undoped_seebeck_coefficient_by_axis_microvolt_per_K": {"best conducting": {"300 K": -32, "600 K": -6, "900 K": 1}, "second": {"300 K": -168, "600 K": -144, "900 K": -137}, "third": {"300 K": -156, "600 K": -132, "900 K": -128}}, "undoped_conductivity_over_relaxation_time_1e18_per_ohm_m_s": {"300 K": 0.29, "600 K": 1.3, "900 K": 2.7}, "undoped_conductivity_over_relaxation_time_by_axis_1e18_per_ohm_m_s": {"best conducting": {"300 K": 0.44, "600 K": 1.7, "900 K": 3.5}, "second": {"300 K": 0.23, "600 K": 1.1, "900 K": 2.4}, "third": {"300 K": 0.2, "600 K": 0.99, "900 K": 2.2}}, "undoped_carriers_of_each_sign_per_cm3": {"300 K": 7.1e+17, "600 K": 4.7e+18, "900 K": 1.3e+19}, "fermi_level_above_the_conduction_band_bottom_eV": {"300 K": [0.05, 0.19, null, null], "600 K": [0.1, 0.18, null, null], "900 K": [0.17, 0.2, null, null]}, "conductivity_mass_in_electron_masses": {"300 K": [0.084, 0.12, null, null], "600 K": [0.12, 0.14, null, null], "900 K": [0.16, 0.16, null, null]}, "seebeck_mass_in_electron_masses": {"300 K": [0.067, 0.092, null, null], "600 K": [0.089, 0.099, null, null], "900 K": [0.11, 0.12, null, null]}, "highest_power_factor_over_relaxation_time_1e10_W_per_m_K2_s": {"300 K": 0.82, "600 K": 2.6, "900 K": 5.2}, "doping_at_that_power_factor_per_cm3": {"300 K": 3e+18, "600 K": 3e+19, "900 K": 7e+19}, "seebeck_coefficient_at_that_power_factor_microvolt_per_K": {"300 K": -91, "600 K": -76, "900 K": -75}, "with_a_coefficient_of_at_least_100_microvolt_per_K": {"highest_power_factor_over_relaxation_time_1e10_W_per_m_K2_s": {"300 K": 0.81, "600 K": 2.2}, "doping_at_that_power_factor_per_cm3": {"300 K": 3e+18, "600 K": 9e+18}, "seebeck_coefficient_at_that_power_factor_microvolt_per_K": {"300 K": -100, "600 K": -100}}, "gap_of_these_bands_eV": 0.07}, "structure": {"cell": {"a": 15.122, "b": 4.122, "c": 7.157, "beta": 116.71}, "sites": [["Ag", "2a", 0, 0, 0], ["Hg", "2a", 0.2372, 0, 0.8821], ["Hg", "2a", 0.75, 0, 0.4318], ["In", "2a", 0.4938, 0, 0.464], ["S", "2a", 0.0462, 0, 0.6952], ["S", "2a", 0.3098, 0, 0.2952], ["S", "2a", 0.5638, 0, 0.2175], ["S", "2a", 0.8135, 0, 0.818]], "relaxed_in": "r²SCAN+rVV10", "starting_structure": "a calculated one, made by putting other elements into a structure from the Materials Project or the Crystallography Open Database and relaxing it with the learned potential PET-OMat"}, "ground_state": {"method": "r²SCAN+rVV10", "program": "dft", "energy_above_hull_meV_per_atom": 42, "magnetic_order": "none"}, "notes_on_the_results": {"notes": ["The undoped crystal's own electrons and holes change the coefficient by 10 μV/K or more up to 10¹⁸ per cm³ at 300 K, up to 10¹⁹ at 600 K and up to 10¹⁹ at 900 K, and the second set's often at heavier doping and lower temperature too. Those values hang on the gap, and on giving electrons and holes the same relaxation time. r²SCAN usually makes a gap too narrow. HSE06 gives these bands a gap of 0.68 eV.", "The bands have a gap of 0.07 eV, against a gap of 0.08 eV without spin–orbit coupling. A narrow gap or an overlap can change much with the method, and these results with it.", "Within 0.3 eV of their bottom, the conduction bands have minima at Γ (one valley).", "If the real crystal has a gap, even HSE06 may leave it too narrow or closed, since the structure was relaxed without one, which can move the bonds that set it.", "A null Seebeck coefficient at one doping is where the Fermi level would lie over 0.5 eV beyond the gap, which wasn't calculated.", "The highest power factor is sought among the dopings of 10¹⁷ to 10²¹ per cm³ that give the coefficient the carriers' own sign, and leave the Fermi level within 0.5 eV of the gap. At 300, 600 and 900 K its coefficient is under 100 μV/K in size, so the carriers' own conduction of heat would leave a poor thermoelectric."]}, "run_times": {"this_property": ["r²SCAN single point, 2 runs (8 atoms): 7 s (48 k-points) and 52 s (480 k-points) on 4 vCPUs (Intel Xeon).", "r²SCAN single point with band energies, 2 runs (8 atoms, 240 k-points): 39 s (bands at 5 k-points) and 75 s (bands at 296 k-points) on 4 vCPUs (Intel Xeon).", "r²SCAN+SOC single point with band energies, 4 runs (8 atoms, 288 k-points): from 32 s (bands at 60 k-points) to 63 s (bands at 205 k-points) on 16 vCPUs (AMD EPYC), summing to 3.1 min.", "BoltzTraP2, band interpolation and Boltzmann transport (8 atoms, 12 bands, 426 irreducible k-points): 22 s on 4 vCPUs (AMD EPYC).", "BoltzTraP2, band interpolation and search for valleys (8 atoms, 12 bands, 426 irreducible k-points): 18 s on 4 vCPUs (AMD EPYC).", "Together these used 63 vCPU-minutes."]}}